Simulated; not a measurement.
{"formula": "FeCoP", "space_group": "Pnma", "property": "orbital make-up of the electronic states", "method": {"name": "r²SCAN, with Löwdin's projections of the states", "program": "our DFT code", "known_error": "In our tests on 61 crystals, our DFT code and VASP agreed within 0.05 eV on a centre and 1 point on a share nine times in ten, but another choice of orbitals often changes a share by 10 to 60% of itself, and typically moves a centre by 0.1 eV, or by 0.3 for an early metal's d and 0.7 for a metal's p."}, "notes": ["Our DFT code projects the states on free atoms' orbitals, made orthogonal by Löwdin's method, and our own script averages over energy, so counts and shares are approximate.", "A shell's centre is the mean energy of the middle 80% of its filled states, over all its element's atoms, and its marks are the means around their 10% and 90% points. Its count includes its share of the bonds, so a formally empty shell has one too.", "Energies are from the Fermi level, and states are counted down to −12 eV, or −17 for P 3p. A shell may have gaps between its marks, so its centre is a mean and needn't be a level. Weight in a distant band can pull a mark far out, and the centre too.", "Densities of states are of both spins, and are converged to about 5%, except beside narrow peaks and in dips. Those at the Fermi level are averaged over about 0.1 eV, so beside a steep edge they take in its tail.", "The rest of the states lies in shells that aren't named, such as most elements' outer s, or in no orbital, as between the atoms. Most metals' empty p shells aren't projected on, so their neighbours' counts and shares take in part of that weight.", "The remaining notes are on the crystal's structure and ground state.", "r²SCAN can give a metal moments that are too large, or that the real one lacks, and can choose the wrong order."], "structure": {"cell": {"a": 5.761, "b": 3.473, "c": 6.454}, "sites": [["Fe", "4c", 0.035, 0.25, 0.1608], ["Co", "4c", 0.1389, 0.25, 0.5655], ["P", "4c", 0.2613, 0.25, 0.8775]], "relaxed_in": "r²SCAN", "starting_structure": "a calculated one from the Materials Project"}, "values": {"filled_shells": {"Fe 3d": {"electrons_per_atom": 6.8, "centre_eV": -2.55, "lower_mark_eV": -5.1, "upper_mark_eV": -0.6}, "Co 3d": {"electrons_per_atom": 8.0, "centre_eV": -2.45, "lower_mark_eV": -5.2, "upper_mark_eV": -0.9}, "P 3p": {"electrons_per_atom": 3.7, "centre_eV": -5.89, "lower_mark_eV": -7.8, "upper_mark_eV": -3.0}}, "states_at_the_fermi_level_per_eV_per_atom": 0.25, "mean_states_per_eV_per_atom_in_ranges_from_the_fermi_level": {"−1.5 to 0 eV": 0.98, "−0.3 to 0 eV": 0.53, "0 to 0.3 eV": 0.19, "0 to 1.5 eV": 0.67}, "shares_at_the_fermi_level_percent": {"Fe 3d": 59, "Co 3d": 29, "P 3p": 6, "the rest": 7}, "states_at_the_fermi_level_per_eV_per_atom_of_its_element": {"Fe 3d": 0.44, "Co 3d": 0.22, "P 3p": 0.046}}, "ground_state": {"method": "r²SCAN", "program": "our DFT code", "energy_above_hull_meV_per_atom": 0, "magnetic_order": "ferromagnetic"}, "notes_on_the_results": {"notes": ["Within 1.5 eV of the Fermi level the density of states, per eV and atom and averaged over about 0.1 eV, is highest (1.65) at −1.45 eV. Within 1.5 eV of the Fermi level it is lowest (0.18) at +0.15 eV."]}, "run_times": {"this_property": ["Our DFT code, r²SCAN single point with density of states (12 atoms, 360 k-points, 2,280-point k-mesh for the density of states, spin-polarised): 77 s on 16 vCPUs (AMD EPYC)."]}}